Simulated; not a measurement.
{"film": "amorphous Ga₂O₃", "defect": "one added Cl", "series": "Added Cl atoms in amorphous Ga₂O₃, from site to site", "method": "Plane-wave PAW DFT in our DFT code, at the one k-point (¼, ¼, ¼) and at the film's own fixed lattice. r²SCAN found the structures, with the middle of a smooth cutoff at 330 eV in the searches and then at 540 eV. HSE06, DD-PBE0 and HISS are single points at those structures, at 510 eV. DD-PBE0 has 1/ε∞ = 0.307 of exact exchange, by the film's calculated ε∞, and HISS is a double range-separated hybrid. An even number of electrons was relaxed without spin, and then tested for a lower magnetic state in r²SCAN, but not in the hybrids. \"HSE06, relaxed\" is no single point, but has each structure converged again in HSE06. At each charge DFT relaxed starting structures about the site. Where a first round of those gave a form of the wanted sort, with an even number of electrons, a learned potential proposed more. The lowest form of that sort was taken, which needn't be the lowest in the cell. Where hops were searched, it then settled, step by step, into any lower minimum that it reaches with its charge kept, either over less than 0.2 eV or, if that minimum is no hop away, by a way no higher than its lowest hop. The film wasn't annealed about it. Only the ion Cl⁻ was searched, between the film's atoms or in the place of an O that it pushes out. The first starts lay within about 3.5 Å of the chosen O, and were followed wherever they relaxed to. A formation energy has the Fermi level at the same method's conduction edge, counts Cl from ½Cl₂ at rest, and has Kumagai and Oba's correction for a charge's images. The edges are from a 2×2×2 mesh through Γ. Electrons that spread over more than a quarter of the atoms are the band's, and give no value. Atoms' charges and spins, lengths and harmonic wavenumbers are r²SCAN's, the last with all but the defect's own atoms held. A free energy adds the ideal gases, those atoms' modes and an O₂'s spin states, less the chosen O's three modes for each O of the film that those atoms include or replace, and no other change in the film's vibrations or edges. To see whether the glass itself had relaxed, each of r²SCAN's forms was undone and relaxed, which can miss a gain. A form one hop away wasn't, and may include one. It's the end of a hop that was recorded, and others may end lower. In, Ga and Zn count as bonded to O, F or N within 2.65, 2.35 and 2.5 Å, and to Cl within 0.35 more. Two anions are bonded within 2.1 Å, or 2.3 with Cl. A metal's count of O leaves out an added O₂. Its bond to O is broken or made if it passes that length by 0.15 Å on both sides. Coordinates are in Å from the middle of the defect's anions, or from the O that has most of a lone hole, as are a form's distances to the chosen site and to other forms. The film's change leaves out any atom that is added or taken out, with its bonds.", "film's_making": "The film is modelled by 8 cubic, periodic and stoichiometric cells of 180 atoms, with no surface and no hydrogen of their own. A learned potential cooled each from a melt, at 10 K/ps from 1,900 to 700 K, at no pressure. r²SCAN relaxed the cells to zero pressure, though a cube keeps a shear stress of about 1 GPa, and aged them: it put a vacancy (neutral, and +2) or a proton at each O, or a hydride beside each metal atom, relaxed, undid that and relaxed again, and kept any form that was over 0.04 eV lower with no O–O or metal–metal bond. A wider search can still find lower ones. A sputtered or ALD film isn't made so, and its structure may differ.", "known_errors": "At 30 sites of ten such defects in three compositions, r²SCAN's search was repeated with up to twice the starts and other random shakes. Of their 55 forms, 51 kept their energy within 0.05 eV. The other four differed by 0.3 to 0.5 eV (20 to 35% of r²SCAN's mean gap), two each way, so a search can miss a lower form. In cells four times as large, relaxed again in r²SCAN at the lower cutoff and with no new search, 55 formation energies moved by 0.13 eV, and 39 levels by 0.12 (root mean squares; both about 9% of that gap). Those of charged added O, of two holes and of two trapped electrons moved by up to 0.5. At the same structures, 16 r²SCAN levels differed in VASP by 0.04 eV, and 47 formation energies by 0.08 (root mean squares; 3 and 6% of that gap).", "lab_check": "No energy or level of this defect in an amorphous film was compared with a measurement, so those and their trends with composition are unchecked. In crystals, the enthalpies of making ZnCl₂, GaCl₃ and InCl₃ from their metals' oxides and Cl₂, with O₂ given off, were compared with measured ones, at 298 K and with r²SCAN's harmonic modes. HSE06's were 0.06 eV off for each Cl (a root mean square; 25% of these small enthalpies), within our bar of 0.2 eV, r²SCAN's 28%, DD-PBE0's 24% and HISS's 9%. HSE06's changes between metals were off by 12% of the measured changes, within our bar of 50%. None has dispersion, which would lower these open crystals, so errors may cancel there. HSE06's gap of amorphous InGaZnO₄ is 21% under measured ones, and DD-PBE0's and HISS's are 8 to 9% over.", "cell": {"atoms": "Ga72 O108", "side_Å": 12.8, "film's_density_g/cm³": 5.26}, "site": "cell 7, site 179, an O that was chosen at random, apart from its cell's others", "cell's_gap_eV": {"r²SCAN": 2.29, "HSE06": 3.44, "DD-PBE0": 4.74, "HISS": 4.49, "HSE06, relaxed": 3.46}, "calculated_static_permittivity_in_the_correction": 11.1, "charges": [{"charge": "−1", "starting_structures": "54", "it_is": "a chloride ion", "its_anions": [{"atom": "Cl", "its_metals_(and_how_many_O_each_has)": "Ga at 2.33 Å (4 O)", "Bader_charge_e": -0.69}], "from_the_chosen_site_Å": 5.35, "film's_change": {"furthest_move": "O by 3.82 Å", "move_over_0.5_Å": "5 O and 4 Ga", "bonds_broken": "7 Ga–O", "bonds_made": "7 Ga–O"}, "atoms_within_3.5_Å_xyz": "Cl 0.00 0.00 0.00; Ga -1.38 0.51 1.80; Ga 2.42 0.68 -1.09; Ga -0.41 0.43 -2.69; O -2.61 -0.69 0.95; O 2.65 1.14 0.67; O 1.29 1.25 -2.45; O 0.01 1.77 2.52; O -2.10 -0.57 -2.28; O 0.13 -1.34 -2.93; O 2.64 -1.13 -1.52; Ga -3.14 -0.37 -0.78; Ga 1.72 2.27 1.79; O 0.95 -2.70 1.79; O -1.33 2.06 -2.41; O -0.93 -3.19 -0.88; O -0.68 -0.46 3.35; O -2.24 2.22 1.48", "its_own_atoms'_wavenumbers_cm⁻¹": [267, 197, 108], "formation_energy_eV": {"r²SCAN": -1.82, "HSE06": -1.77, "DD-PBE0": -2.43, "HISS": -2.42, "HSE06, relaxed": -1.8}, "of_which_the_images'_correction_in_r²SCAN_eV": 0.1, "to_add_for_a_free_energy_eV": {"against": "1 bar of Cl₂"}}], "notes": ["At charge −1, this is the form into which it settled while its hops were searched, 0.65 eV under the first search's lowest in r²SCAN.", "At charge −1, the film doesn't go back once the defect is undone, but in r²SCAN stays 0.15 eV over where it began."], "note_on_the_runs": "A run of rough relaxations has up to four, with the time of all and the steps of the longest.", "run_times": ["rough r²SCAN relaxations of a search, in our DFT code, 19 runs (180 to 181 atoms): 83 to 1,837 s each on 4 vCPUs (AMD EPYC, Intel Xeon).", "relaxations with a learned potential, and not DFT (181 atoms): 4 s on one shared H100.", "r²SCAN relaxation and single point, in our DFT code, 3 runs (180 to 181 atoms): 255 to 620 s each on 8 vCPUs (AMD EPYC, Intel Xeon).", "single points in HSE06, DD-PBE0, HISS, with the search for lower states, in our DFT code, 2 runs (181 atoms): 49 to 51 s each on one H100.", "HSE06 relaxation and single point, in our DFT code, 2 runs (181 atoms): 20 to 32 s each on one H100.", "r²SCAN force constants by finite differences, in our DFT code, 3 runs (180 to 181 atoms): 298 to 441 s each on 8 vCPUs (Intel Xeon).", "the molecule Cl₂ in each method, with its modes, in our DFT code (2 atoms): 120 s on 8 vCPUs (AMD EPYC).", "rough r²SCAN relaxations of a search, in our DFT code (180 atoms): 12 s on one H200.", "r²SCAN relaxation and single point, in our DFT code (180 atoms): 14 s on one H200.", "single points in HSE06, DD-PBE0, HISS, with the search for lower states, in our DFT code (180 atoms): 50 s on one H200.", "HSE06 relaxation and single point, in our DFT code (180 atoms): 19 s on one H200.", "single points in r²SCAN, HSE06, DD-PBE0, HISS, with the search for lower states, in our DFT code (180 atoms): 116 s on one H200.", "single points in HSE06, with the search for lower states, in our DFT code (180 atoms): 36 s on one H200."]}